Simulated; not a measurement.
{"material": "Sn on AlSb(110)", "family": "semiconductors under one contact", "design": {"semiconductor": "AlSb", "face": "(110)", "contact": "Sn"}, "name": "Sn on AlSb(110)", "semiconductor": "AlSb", "semiconductor_face": "(110)", "contact": "Sn", "contact_structure": "white tin", "contact_space_group": "I4_1/amd", "spin": "none, so any magnetic order is left out", "terminating_element": null, "segregated_element": null, "method": "Periodic cells of alternating semiconductor and contact, each with two interfaces and its own orientation of the contact, which takes the strain. The learned potential PET-MAD chose each cell's endings and arrangement. Our DFT code then relaxed all but the semiconductor's middle in r²SCAN (PAW, 480 eV). A barrier joins r²SCAN's Fermi level to the bulk's HSE06 band edges through the electrostatic potential in that middle, with spin–orbit coupling in the valence edge. It and the interface energy are means of the cell's two interfaces. The interface energy is against the bulk semiconductor and the strained contact, whose strain energy is the learned potential's, at the chemical potentials given, which are in the middle of any range that is left free, and against the pure element for any added atoms. That with no reservoir has each cell at the potentials that favour it least, of those that the two crystals allow. A relaxation has settled once its forces are under 0.12 eV/Å and the next step promises under 0.03 eV, or once they are under 0.35 eV/Å and two steps have gained under 0.03 eV.", "check_against_measurements": {"summary": "The calculated electron barriers were compared with 84 published values, for cleanly laid metals and a few silicides on 16 semiconductors, and their difference between two semiconductors under one contact was 0.42 eV off (root mean square), or 0.38 eV without two partly finished cases. Diamond, SiC, GaN and ZnO were then set aside, as their barriers had been 0.6 to 1.2 eV off in separate checks of changing the contact, and on the other eleven it was 0.30 eV off, against 0.58 eV for predicting none, with barriers that were 0.16 eV too low on average, and nearly 0.4 eV on ZnS, ZnTe and CdTe. The difference between two contacts on one III–V crystal was worse than predicting none, and so was that between two nitrides or other such compounds on Si or Ge. On Ge, counting a later comparison, six of the seven contacts that were calculated under 0.35 eV measure 0.49 to 0.60. The ordered alloys, InAs, GaSb, AlSb, AlP, BP, BAs, BeTe, CdSe, the polar faces of CdS, compound contacts on any of these but Si and Ge, hole barriers, interface energies and the effect of changing the face are unchecked.", "properties": {"electron barrier": {"bar": "missed, with an error in a change of 0.42 eV, against a bar of 0.40 and 1.50 for predicting no change, once two partly finished cases are counted", "least_change_taken_as_resolved": "0.45 eV"}}, "failed": {"a barrier's change between two contacts on one III–V crystal": "an error in a change of 0.22 eV, against a bar of 0.40 and 0.17 for predicting no change", "a barrier's change between two nitrides or other such compounds on Si or Ge": "an error in a change of 0.36 eV, against a bar of 0.40 and 0.26 for predicting no change"}}, "notes": ["every interface is clean and at 0 K; the search lets the outer 3 to 4 Å of each crystal mix, which for a reactive metal can take up most or all of the contact, as that may be only 11 Å thick", "the search is short and can miss the lowest arrangement, and the barriers have no image lowering or band bending", "the k-mesh is shifted to leave out the zone's centre, so states at a band's very edge aren't sampled; a negative barrier means that the Fermi level lies in the band, and its size is rough", "VASP supplied the band edges' small steps from the k-mesh to the true extrema, and the spin–orbit shift"], "caution": "Some of these results are doubtful; see the notes after them.", "electron_barrier_eV": 0.94, "hole_barrier_eV": 0.63, "hse06_band_gap_eV": 1.57, "interface_energy_J_per_m2": 0.4, "interface_energy_with_no_reservoir_J_per_m2": 0.42, "values_are": "means over the cells", "cells_without_a_result": 0, "barrier_standard_error_eV": 0.07, "barrier_standard_error_is": "from the 0.14 eV by which such a contact's cells usually scatter", "chemical_potentials_against_the_elements_eV": {"Al": -0.27, "Sb": -0.27, "Sn": 0.0}, "cells": [{"contact_face": "(101)", "contact_strains_percent": [5.0, -2.0], "area_angstrom2": 81.0, "formula": "Al42Sb42Sn36", "electron_barrier_eV": 1.01, "hole_barrier_eV": 0.56, "interface_energy_J_per_m2": 0.35, "k_mesh": [4, 2, 1], "largest_force_eV_per_angstrom": 0.039, "relaxation_settled": true, "thickest_mixed_layer_angstrom": 0.0, "contact_atoms": 36, "contact_atoms_over_3.6_angstrom_from_the_semiconductors": 24, "structure_from_the_learned_potential": {"lattice_angstrom": [[0.0, 6.18, 0.0], [-13.11, 0.0, 0.0], [5.679, -0.013, 44.118]], "species": ["Sn", "Sn", "Sn", "Sn", "Sn", "Sn", "Sn", "Sn", "Sn", "Sn", "Sn", "Sn", "Sn", "Sn", "Al", "Al", "Al", "Sb", "Sb", "Sb", "Sb", "Sb", "Sb", "Al", "Al", "Al", "Sb", "Sb", "Al", "Sb", "Al", "Al", "Sb", "Al", "Al", "Sb", "Al", "Sb", "Al", "Al", "Al", "Sb", "Sb", "Sb", "Al", "Al", "Al", "Sb", "Sb", "Sb", "Al", "Al", "Al", "Sb", "Sb", "Sb", "Al", "Al", "Al", "Sb", "Sb", "Sb", "Al", "Al", "Al", "Sb", "Sb", "Sb", "Al", "Al", "Al", "Sb", "Sb", "Sb", "Sb", "Sb", "Al", "Al", "Al", "Sb", "Al", "Al", "Al", "Sb", "Sb", "Sb", "Al", "Al", "Al", "Sb", "Sb", "Sb", "Sb", "Sb", "Sb", "Al", "Al", "Al", "Sn", "Sn", "Sn", "Sn", "Sn", "Sn", "Sn", "Sn", "Sn", "Sn", "Sn", "Sn", "Sn", "Sn", "Sn", "Sn", "Sn", "Sn", "Sn", "Sn", "Sn", "Sn"], "cartesian_positions_angstrom": [[-5.116, 2.143, -19.254], [-1.81, 5.276, -19.447], [-8.626, 5.133, -19.142], [-11.767, 2.204, -19.278], [-4.766, 5.124, -19.203], [-11.621, 5.216, -19.281], [-8.31, 2.164, -19.149], [-1.718, 2.231, -19.31], [0.018, 5.96, -16.698], [-8.675, 6.155, -16.466], [-4.419, 6.102, -16.506], [-6.525, 1.819, -16.53], [-10.933, 1.685, -16.508], [-2.163, 1.629, -16.507], [-6.546, 3.118, -14.197], [-10.928, 3.093, -14.225], [-2.155, 3.062, -14.231], [-8.738, 4.6, -14.089], [-4.34, 4.584, -14.104], [0.007, 4.602, -14.17], [-6.544, 1.539, -12.033], [-10.92, 1.552, -12.034], [-2.172, 1.55, -12.025], [-8.74, 6.202, -11.963], [-4.352, 6.196, -11.978], [0.007, 0.015, -12.015], [-8.734, 4.628, -9.813], [-4.363, 4.631, -9.819], [-6.548, 3.087, -9.838], [0.008, 4.639, -9.841], [-10.925, 3.091, -9.835], [-2.175, 3.094, -9.831], [-6.551, 1.545, -7.654], [-8.739, 6.185, -7.636], [-4.367, 6.185, -7.638], [-10.924, 1.545, -7.654], [0.002, 6.179, -7.646], [-2.178, 1.545, -7.653], [-10.925, 3.09, -5.463], [-6.555, 3.09, -5.463], [-2.185, 3.09, -5.463], [-13.11, 4.635, -5.463], [-8.74, 4.635, -5.463], [-4.37, 4.635, -5.463], [-8.74, 0.0, -3.278], [-4.37, 0.0, -3.278], [-13.11, 0.0, -3.278], [-10.925, 1.545, -3.278], [-6.555, 1.545, -3.278], [-2.185, 1.545, -3.278], [-6.555, 3.09, -1.092], [-2.185, 3.09, -1.092], [-10.925, 3.09, -1.092], [-8.74, 4.635, -1.092], [-4.37, 4.635, -1.092], [0.0, 4.635, -1.092], [-4.37, 0.0, 1.092], [-13.11, 0.0, 1.092], [-8.74, 0.0, 1.092], [-6.555, 1.545, 1.092], [-2.185, 1.545, 1.092], [-10.925, 1.545, 1.092], [-2.185, 3.09, 3.278], [-10.925, 3.09, 3.278], [-6.555, 3.09, 3.278], [-4.37, 4.635, 3.278], [0.0, 4.635, 3.278], [-8.74, 4.635, 3.278], [-13.11, 0.0, 5.463], [-8.74, 0.0, 5.463], [-4.37, 0.0, 5.463], [-2.185, 1.545, 5.463], [-10.925, 1.545, 5.463], [-6.555, 1.545, 5.463], [-0.003, 4.632, 7.649], [-8.741, 4.632, 7.648], [-10.929, 3.091, 7.642], [-2.192, 3.091, 7.642], [-6.555, 3.091, 7.641], [-4.372, 4.638, 7.661], [-0.008, 6.186, 9.82], [-8.742, 6.185, 9.818], [-4.376, 6.168, 9.856], [-10.928, 1.543, 9.829], [-6.551, 1.541, 9.827], [-2.196, 1.541, 9.827], [-10.934, 3.119, 11.984], [-2.197, 3.102, 11.99], [-6.557, 3.095, 11.995], [-0.016, 4.634, 12.006], [-8.736, 4.632, 12.002], [-4.378, 4.637, 12.07], [-10.94, 1.502, 14.116], [-2.19, 1.516, 14.137], [-6.559, 1.507, 14.145], [-0.004, 6.173, 14.186], [-8.757, 6.183, 14.172], [-4.372, 0.014, 14.261], [-13.06, 4.718, 16.441], [-8.857, 4.683, 16.385], [-2.211, 3.008, 16.569], [-6.539, 3.06, 16.54], [-4.346, 4.914, 16.623], [-10.972, 2.8, 16.659], [-2.782, 2.081, 19.26], [-5.99, 5.262, 19.242], [-12.792, 5.331, 19.252], [-5.85, 2.068, 19.181], [-2.668, 5.244, 19.37], [-9.047, 5.334, 19.189], [-9.391, 2.145, 19.255], [-12.606, 2.174, 19.375], [-4.343, 5.24, 21.874], [-7.498, 2.185, 21.745], [-10.9, 5.218, 21.762], [-1.076, 2.196, 22.189], [-1.072, 5.294, 22.507], [-4.359, 2.144, 22.317], [-7.569, 5.27, 22.157], [-10.838, 2.125, 22.013]]}, "structure_relaxed_in_r2scan": {"lattice_angstrom": [[0.0, 6.18, 0.0], [-13.11, 0.0, 0.0], [5.732, -0.006, 44.0]], "species": ["Sn", "Sn", "Sn", "Sn", "Sn", "Sn", "Sn", "Sn", "Sn", "Sn", "Sn", "Sn", "Sn", "Sn", "Al", "Al", "Al", "Sb", "Sb", "Sb", "Sb", "Sb", "Sb", "Al", "Al", "Al", "Sb", "Sb", "Al", "Sb", "Al", "Al", "Sb", "Al", "Al", "Sb", "Al", "Sb", "Al", "Al", "Al", "Sb", "Sb", "Sb", "Al", "Al", "Al", "Sb", "Sb", "Sb", "Al", "Al", "Al", "Sb", "Sb", "Sb", "Al", "Al", "Al", "Sb", "Sb", "Sb", "Al", "Al", "Al", "Sb", "Sb", "Sb", "Al", "Al", "Al", "Sb", "Sb", "Sb", "Sb", "Sb", "Al", "Al", "Al", "Sb", "Al", "Al", "Al", "Sb", "Sb", "Sb", "Al", "Al", "Al", "Sb", "Sb", "Sb", "Sb", "Sb", "Sb", "Al", "Al", "Al", "Sn", "Sn", "Sn", "Sn", "Sn", "Sn", "Sn", "Sn", "Sn", "Sn", "Sn", "Sn", "Sn", "Sn", "Sn", "Sn", "Sn", "Sn", "Sn", "Sn", "Sn", "Sn"], "cartesian_positions_angstrom": [[-5.114, 2.117, -19.225], [-2.202, 5.461, -20.004], [-9.057, 5.082, -19.022], [-12.086, 2.065, -19.371], [-4.892, 5.081, -19.133], [-12.001, 5.041, -19.115], [-8.723, 2.166, -18.852], [-2.017, 2.401, -19.388], [0.16, 6.094, -16.606], [-8.593, 6.121, -16.424], [-4.372, 6.102, -16.494], [-6.476, 1.845, -16.587], [-10.789, 1.794, -16.581], [-2.094, 1.622, -16.58], [-6.475, 3.086, -14.208], [-10.836, 3.106, -14.233], [-2.084, 3.036, -14.281], [-8.651, 4.595, -14.031], [-4.268, 4.566, -14.116], [0.079, 4.605, -14.171], [-6.48, 1.537, -12.023], [-10.872, 1.553, -12.04], [-2.116, 1.557, -12.039], [-8.681, 6.216, -11.938], [-4.29, 6.189, -11.993], [0.057, 0.011, -12.013], [-8.699, 4.627, -9.8], [-4.32, 4.635, -9.82], [-6.505, 3.091, -9.839], [0.041, 4.638, -9.835], [-10.89, 3.09, -9.843], [-2.14, 3.088, -9.84], [-6.529, 1.547, -7.65], [-8.717, 6.186, -7.634], [-4.344, 6.184, -7.64], [-10.904, 1.547, -7.652], [0.024, 6.18, -7.646], [-2.159, 1.547, -7.65], [-10.925, 3.09, -5.463], [-6.555, 3.09, -5.463], [-2.185, 3.09, -5.463], [-13.11, 4.635, -5.463], [-8.74, 4.635, -5.463], [-4.37, 4.635, -5.463], [-8.74, 0.0, -3.278], [-4.37, 0.0, -3.278], [-13.11, 0.0, -3.278], [-10.925, 1.545, -3.278], [-6.555, 1.545, -3.278], [-2.185, 1.545, -3.278], [-6.555, 3.09, -1.092], [-2.185, 3.09, -1.092], [-10.925, 3.09, -1.092], [-8.74, 4.635, -1.092], [-4.37, 4.635, -1.092], [0.0, 4.635, -1.092], [-4.37, 0.0, 1.092], [-13.11, 0.0, 1.092], [-8.74, 0.0, 1.092], [-6.555, 1.545, 1.092], [-2.185, 1.545, 1.092], [-10.925, 1.545, 1.092], [-2.185, 3.09, 3.278], [-10.925, 3.09, 3.278], [-6.555, 3.09, 3.278], [-4.37, 4.635, 3.278], [0.0, 4.635, 3.278], [-8.74, 4.635, 3.278], [-13.11, 0.0, 5.463], [-8.74, 0.0, 5.463], [-4.37, 0.0, 5.463], [-2.185, 1.545, 5.463], [-10.925, 1.545, 5.463], [-6.555, 1.545, 5.463], [-0.019, 4.635, 7.65], [-8.756, 4.632, 7.64], [-10.945, 3.09, 7.648], [-2.202, 3.087, 7.649], [-6.567, 3.09, 7.647], [-4.384, 4.636, 7.652], [-0.032, 6.176, 9.84], [-8.772, 6.188, 9.814], [-4.395, 6.169, 9.85], [-10.962, 1.545, 9.835], [-6.577, 1.539, 9.828], [-2.216, 1.541, 9.833], [-10.98, 3.108, 12.012], [-2.223, 3.09, 12.014], [-6.601, 3.104, 11.996], [-0.056, 4.642, 12.035], [-8.787, 4.624, 11.976], [-4.404, 4.631, 12.051], [-10.973, 1.496, 14.147], [-2.223, 1.546, 14.196], [-6.638, 1.494, 14.129], [-0.043, 6.163, 14.245], [-8.809, 6.136, 14.166], [-4.421, 0.041, 14.217], [-13.089, 4.718, 16.52], [-8.994, 4.605, 16.359], [-2.302, 3.076, 16.626], [-6.67, 2.975, 16.554], [-4.516, 4.853, 16.525], [-11.082, 2.7, 16.746], [-2.707, 1.976, 19.273], [-5.688, 5.378, 19.127], [-12.808, 5.426, 19.309], [-5.656, 2.154, 19.194], [-2.494, 5.138, 19.622], [-8.631, 5.501, 19.021], [-9.193, 2.251, 19.082], [-12.83, 2.256, 19.514], [-4.318, 5.296, 21.846], [-7.377, 2.144, 21.621], [-10.602, 5.096, 21.166], [-1.025, 2.249, 22.382], [-1.263, 5.364, 22.841], [-4.313, 2.202, 22.374], [-7.375, 5.226, 22.077], [-10.84, 2.054, 21.709]]}}, {"contact_face": "(110)", "contact_strains_percent": [3.9, -1.9], "area_angstrom2": 108.0, "formula": "Al55Sb57Sn64", "electron_barrier_eV": 0.8, "hole_barrier_eV": 0.77, "interface_energy_J_per_m2": 0.4, "k_mesh": [4, 2, 1], "largest_force_eV_per_angstrom": 0.084, "relaxation_settled": true, "thickest_mixed_layer_angstrom": 0.0, "contact_atoms": 64, "contact_atoms_over_3.6_angstrom_from_the_semiconductors": 48, "structure_from_the_learned_potential": {"lattice_angstrom": [[8.74, 0.0, 0.0], [0.0, 12.361, 0.0], [3.143, -5.195, 48.159]], "species": ["Sn", "Sn", "Sn", "Sn", "Sn", "Sn", "Sn", "Sn", "Sn", "Sn", "Sn", "Sn", "Sn", "Sn", "Sn", "Sb", "Al", "Al", "Al", "Sb", "Al", "Sb", "Sb", "Sb", "Sb", "Sb", "Sb", "Sb", "Al", "Al", "Al", "Al", "Sb", "Sb", "Sb", "Sb", "Al", "Al", "Al", "Al", "Al", "Al", "Sb", "Sb", "Sb", "Sb", "Al", "Al", "Al", "Al", "Al", "Al", "Sb", "Sb", "Sb", "Sb", "Al", "Al", "Al", "Al", "Sb", "Sb", "Sb", "Sb", "Al", "Al", "Al", "Al", "Sb", "Sb", "Sb", "Sb", "Al", "Al", "Al", "Al", "Sb", "Sb", "Sb", "Sb", "Al", "Al", "Al", "Al", "Sb", "Sb", "Sb", "Sb", "Al", "Al", "Al", "Al", "Sb", "Sb", "Sb", "Sb", "Sb", "Al", "Sb", "Al", "Sb", "Sb", "Al", "Al", "Al", "Sb", "Al", "Al", "Al", "Sb", "Sb", "Sb", "Sb", "Al", "Al", "Al", "Al", "Sb", "Sb", "Sb", "Sb", "Al", "Sb", "Sb", "Al", "Sb", "Al", "Sn", "Sn", "Sn", "Sn", "Sn", "Sn", "Sn", "Sn", "Sn", "Sn", "Sn", "Sn", "Sn", "Sn", "Sn", "Sn", "Sn", "Sn", "Sn", "Sn", "Sn", "Sn", "Sn", "Sn", "Sn", "Sn", "Sn", "Sn", "Sn", "Sn", "Sn", "Sn", "Sn", "Sn", "Sn", "Sn", "Sn", "Sn", "Sn", "Sn", "Sn", "Sn", "Sn", "Sn", "Sn", "Sn", "Sn", "Sn", "Sn"], "cartesian_positions_angstrom": [[2.987, 8.454, -19.14], [7.353, 8.464, -19.148], [-0.048, 4.942, -19.062], [4.34, 4.91, -19.06], [1.202, 2.33, -19.146], [5.502, 2.256, -19.131], [2.12, 11.22, -19.012], [6.532, 11.24, -18.874], [4.372, 12.131, -16.79], [8.694, 12.14, -16.78], [0.074, 6.104, -16.471], [4.453, 6.084, -16.472], [2.16, 1.651, -16.519], [2.286, 7.831, -16.435], [6.64, 7.841, -16.443], [6.522, 1.687, -16.432], [2.178, 3.024, -14.21], [2.208, 9.33, -14.215], [6.57, 9.305, -14.199], [4.394, 10.838, -14.186], [6.541, 3.065, -14.154], [8.742, 10.828, -14.194], [8.753, 4.548, -14.105], [4.358, 4.553, -14.095], [2.181, 7.745, -12.051], [6.553, 7.728, -12.038], [2.203, 1.535, -12.006], [6.578, 1.531, -11.987], [4.387, 0.012, -12.001], [4.361, 6.207, -11.979], [8.742, 6.201, -11.986], [0.021, 0.004, -12.008], [4.374, 10.802, -9.841], [8.744, 10.803, -9.84], [0.009, 4.641, -9.823], [4.373, 4.639, -9.822], [6.557, 9.262, -9.835], [2.186, 9.263, -9.837], [2.189, 3.094, -9.822], [6.561, 3.103, -9.814], [4.37, 12.356, -7.651], [8.739, 12.356, -7.65], [2.189, 7.727, -7.651], [6.557, 1.542, -7.648], [2.187, 1.54, -7.65], [6.558, 7.725, -7.65], [4.37, 6.186, -7.636], [8.743, 6.187, -7.636], [2.185, 3.09, -5.463], [2.185, 9.27, -5.463], [6.555, 3.09, -5.463], [6.555, 9.27, -5.463], [0.0, 10.816, -5.463], [0.0, 4.635, -5.463], [4.37, 10.816, -5.463], [4.37, 4.635, -5.463], [4.37, 6.18, -3.278], [4.37, 0.0, -3.278], [0.0, 6.18, -3.278], [0.0, 0.0, -3.278], [2.185, 1.545, -3.278], [2.185, 7.725, -3.278], [6.555, 1.545, -3.278], [6.555, 7.725, -3.278], [6.555, 9.27, -1.092], [6.555, 3.09, -1.092], [2.185, 9.27, -1.092], [2.185, 3.09, -1.092], [4.37, 4.635, -1.092], [4.37, 10.816, -1.092], [0.0, 4.635, -1.092], [0.0, 10.816, -1.092], [0.0, 0.0, 1.092], [0.0, 6.18, 1.092], [4.37, 0.0, 1.092], [4.37, 6.18, 1.092], [6.555, 7.725, 1.092], [6.555, 1.545, 1.092], [2.185, 7.725, 1.092], [2.185, 1.545, 1.092], [2.185, 3.09, 3.278], [2.185, 9.27, 3.278], [6.555, 3.09, 3.278], [6.555, 9.27, 3.278], [0.0, 10.816, 3.278], [0.0, 4.635, 3.278], [4.37, 10.816, 3.278], [4.37, 4.635, 3.278], [4.37, 6.18, 5.463], [4.37, 0.0, 5.463], [0.0, 6.18, 5.463], [0.0, 0.0, 5.463], [2.185, 1.545, 5.463], [2.185, 7.725, 5.463], [6.555, 1.545, 5.463], [6.555, 7.725, 5.463], [-0.004, 4.623, 7.653], [2.177, 9.283, 7.627], [4.369, 10.811, 7.642], [6.55, 9.274, 7.634], [-0.007, 10.818, 7.652], [4.368, 4.631, 7.66], [2.185, 3.084, 7.645], [6.547, 3.079, 7.65], [-0.01, 6.216, 9.792], [2.182, 7.732, 9.815], [-0.005, 12.354, 9.833], [4.353, 6.177, 9.836], [4.365, 12.338, 9.822], [2.189, 1.527, 9.831], [6.535, 7.724, 9.825], [6.544, 1.53, 9.845], [-0.011, 4.588, 11.924], [6.503, 3.118, 11.989], [2.189, 3.084, 11.995], [6.561, 9.288, 11.978], [2.173, 9.272, 11.984], [4.34, 4.659, 12.052], [-0.002, 10.816, 12.037], [4.36, 10.798, 12.023], [6.512, 7.695, 14.148], [4.364, 0.081, 14.126], [2.258, 7.688, 14.16], [6.53, 1.611, 14.179], [-0.075, 0.049, 14.182], [2.129, 1.534, 14.162], [4.396, 6.086, 14.32], [0.005, 5.967, 14.434], [4.439, 10.946, 16.348], [8.696, 10.938, 16.409], [2.186, 9.272, 16.528], [6.558, 9.136, 16.602], [4.597, 4.729, 16.676], [2.168, 2.912, 16.709], [5.987, 2.177, 16.998], [0.449, 5.311, 17.25], [6.758, 5.239, 18.86], [8.472, 2.364, 18.572], [3.693, 1.938, 19.076], [0.166, 11.812, 19.121], [2.962, 5.382, 19.047], [4.661, 11.51, 19.133], [1.665, 7.982, 19.024], [5.992, 8.077, 19.226], [1.501, 3.305, 20.822], [2.327, -0.06, 21.032], [5.913, 3.083, 20.788], [0.108, 6.115, 21.162], [3.663, 9.244, 20.798], [6.698, 0.049, 21.028], [4.59, 6.044, 21.4], [8.188, 9.298, 20.669], [7.914, 3.645, 22.991], [8.796, 0.645, 23.18], [3.595, 3.593, 23.027], [6.752, 6.881, 23.229], [1.32, 9.847, 22.967], [4.403, 0.605, 23.196], [2.25, 6.829, 23.158], [5.76, 9.891, 22.888], [2.143, 1.631, 25.146], [3.408, 10.696, 25.007], [6.539, 1.644, 25.118], [1.252, 4.596, 25.008], [4.385, 7.797, 25.11], [7.746, 10.734, 25.007], [5.64, 4.604, 25.011], [8.794, 7.834, 25.228], [8.404, 2.051, 27.448], [1.121, -0.784, 27.03], [4.04, 2.056, 27.438], [7.725, 5.329, 27.036], [2.138, 8.213, 27.447], [5.482, -0.772, 27.04], [3.351, 5.361, 26.971], [6.442, 8.186, 27.346]]}, "structure_relaxed_in_r2scan": {"lattice_angstrom": [[8.74, 0.0, 0.0], [0.0, 12.361, 0.0], [3.185, -5.166, 48.225]], "species": ["Sn", "Sn", "Sn", "Sn", "Sn", "Sn", "Sn", "Sn", "Sn", "Sn", "Sn", "Sn", "Sn", "Sn", "Sn", "Sb", "Al", "Al", "Al", "Sb", "Al", "Sb", "Sb", "Sb", "Sb", "Sb", "Sb", "Sb", "Al", "Al", "Al", "Al", "Sb", "Sb", "Sb", "Sb", "Al", "Al", "Al", "Al", "Al", "Al", "Sb", "Sb", "Sb", "Sb", "Al", "Al", "Al", "Al", "Al", "Al", "Sb", "Sb", "Sb", "Sb", "Al", "Al", "Al", "Al", "Sb", "Sb", "Sb", "Sb", "Al", "Al", "Al", "Al", "Sb", "Sb", "Sb", "Sb", "Al", "Al", "Al", "Al", "Sb", "Sb", "Sb", "Sb", "Al", "Al", "Al", "Al", "Sb", "Sb", "Sb", "Sb", "Al", "Al", "Al", "Al", "Sb", "Sb", "Sb", "Sb", "Sb", "Al", "Sb", "Al", "Sb", "Sb", "Al", "Al", "Al", "Sb", "Al", "Al", "Al", "Sb", "Sb", "Sb", "Sb", "Al", "Al", "Al", "Al", "Sb", "Sb", "Sb", "Sb", "Al", "Sb", "Sb", "Al", "Sb", "Al", "Sn", "Sn", "Sn", "Sn", "Sn", "Sn", "Sn", "Sn", "Sn", "Sn", "Sn", "Sn", "Sn", "Sn", "Sn", "Sn", "Sn", "Sn", "Sn", "Sn", "Sn", "Sn", "Sn", "Sn", "Sn", "Sn", "Sn", "Sn", "Sn", "Sn", "Sn", "Sn", "Sn", "Sn", "Sn", "Sn", "Sn", "Sn", "Sn", "Sn", "Sn", "Sn", "Sn", "Sn", "Sn", "Sn", "Sn", "Sn", "Sn"], "cartesian_positions_angstrom": [[2.974, 8.436, -19.178], [7.338, 8.466, -19.182], [-0.085, 4.922, -19.087], [4.314, 4.887, -19.085], [1.185, 2.31, -19.138], [5.457, 2.224, -19.159], [2.099, 11.188, -18.98], [6.522, 11.254, -18.88], [4.36, 12.167, -16.799], [8.684, 12.139, -16.784], [0.107, 6.094, -16.48], [4.486, 6.062, -16.469], [2.141, 1.665, -16.495], [2.32, 7.816, -16.446], [6.66, 7.832, -16.454], [6.537, 1.736, -16.444], [2.178, 3.052, -14.202], [2.207, 9.324, -14.234], [6.56, 9.3, -14.217], [4.387, 10.848, -14.208], [6.559, 3.078, -14.147], [8.736, 10.82, -14.201], [8.756, 4.581, -14.092], [4.373, 4.559, -14.078], [2.185, 7.758, -12.045], [6.55, 7.743, -12.031], [2.202, 1.533, -12.003], [6.578, 1.525, -11.985], [4.386, 0.007, -12.015], [4.364, 6.217, -11.987], [8.742, 6.222, -11.99], [0.021, -0.002, -12.018], [4.374, 10.813, -9.833], [8.745, 10.809, -9.834], [0.007, 4.646, -9.825], [4.372, 4.64, -9.824], [6.557, 9.271, -9.835], [2.19, 9.272, -9.837], [2.188, 3.095, -9.832], [6.562, 3.101, -9.826], [4.372, 12.361, -7.65], [8.742, 12.36, -7.652], [2.189, 7.728, -7.649], [6.557, 1.547, -7.646], [2.186, 1.546, -7.647], [6.558, 7.727, -7.648], [4.373, 6.184, -7.642], [8.744, 6.185, -7.641], [2.185, 3.09, -5.463], [2.185, 9.27, -5.463], [6.555, 3.09, -5.463], [6.555, 9.27, -5.463], [0.0, 10.816, -5.463], [0.0, 4.635, -5.463], [4.37, 10.816, -5.463], [4.37, 4.635, -5.463], [4.37, 6.18, -3.278], [4.37, 0.0, -3.278], [0.0, 6.18, -3.278], [0.0, 0.0, -3.278], [2.185, 1.545, -3.278], [2.185, 7.725, -3.278], [6.555, 1.545, -3.278], [6.555, 7.725, -3.278], [6.555, 9.27, -1.092], [6.555, 3.09, -1.092], [2.185, 9.27, -1.092], [2.185, 3.09, -1.092], [4.37, 4.635, -1.092], [4.37, 10.816, -1.092], [0.0, 4.635, -1.092], [0.0, 10.816, -1.092], [0.0, 0.0, 1.092], [0.0, 6.18, 1.092], [4.37, 0.0, 1.092], [4.37, 6.18, 1.092], [6.555, 7.725, 1.092], [6.555, 1.545, 1.092], [2.185, 7.725, 1.092], [2.185, 1.545, 1.092], [2.185, 3.09, 3.278], [2.185, 9.27, 3.278], [6.555, 3.09, 3.278], [6.555, 9.27, 3.278], [0.0, 10.816, 3.278], [0.0, 4.635, 3.278], [4.37, 10.816, 3.278], [4.37, 4.635, 3.278], [4.37, 6.18, 5.463], [4.37, 0.0, 5.463], [0.0, 6.18, 5.463], [0.0, 0.0, 5.463], [2.185, 1.545, 5.463], [2.185, 7.725, 5.463], [6.555, 1.545, 5.463], [6.555, 7.725, 5.463], [-0.007, 4.626, 7.638], [2.178, 9.277, 7.636], [4.366, 10.808, 7.635], [6.55, 9.273, 7.637], [-0.007, 10.816, 7.647], [4.366, 4.635, 7.655], [2.184, 3.088, 7.643], [6.546, 3.082, 7.651], [-0.009, 6.211, 9.791], [2.179, 7.733, 9.817], [-0.006, 12.35, 9.84], [4.354, 6.18, 9.845], [4.36, 12.334, 9.824], [2.185, 1.524, 9.81], [6.536, 7.726, 9.817], [6.539, 1.523, 9.829], [-0.014, 4.574, 11.893], [6.504, 3.106, 11.984], [2.187, 3.075, 11.98], [6.555, 9.288, 11.981], [2.171, 9.266, 12.004], [4.34, 4.651, 12.042], [-0.006, 10.812, 12.034], [4.353, 10.8, 12.02], [6.512, 7.694, 14.132], [4.351, 0.066, 14.146], [2.228, 7.668, 14.163], [6.52, 1.599, 14.17], [-0.072, 0.038, 14.194], [2.125, 1.532, 14.135], [4.39, 6.094, 14.315], [-0.018, 5.92, 14.42], [4.434, 10.941, 16.364], [8.713, 10.931, 16.417], [2.208, 9.262, 16.511], [6.568, 9.141, 16.57], [4.599, 4.785, 16.689], [2.162, 2.981, 16.654], [6.018, 2.266, 16.973], [0.459, 5.452, 17.291], [6.818, 5.269, 18.953], [8.52, 2.373, 18.488], [3.732, 1.962, 19.019], [0.136, 11.843, 19.122], [2.986, 5.39, 19.08], [4.638, 11.492, 19.16], [1.613, 7.994, 19.0], [5.931, 8.079, 19.169], [1.484, 3.298, 20.846], [2.306, -0.058, 21.045], [5.886, 3.105, 20.841], [0.089, 6.132, 21.168], [3.629, 9.207, 20.826], [6.688, 0.103, 21.035], [4.564, 6.103, 21.444], [8.128, 9.265, 20.694], [7.933, 3.682, 23.017], [8.79, 0.675, 23.208], [3.651, 3.608, 23.008], [6.752, 6.888, 23.277], [1.306, 9.853, 22.977], [4.41, 0.603, 23.239], [2.213, 6.829, 23.234], [5.772, 9.914, 22.887], [2.143, 1.625, 25.118], [3.361, 10.647, 25.036], [6.536, 1.612, 25.134], [1.24, 4.55, 25.046], [4.375, 7.778, 25.115], [7.713, 10.697, 25.036], [5.633, 4.58, 25.045], [8.794, 7.862, 25.288], [8.457, 2.03, 27.448], [1.138, -0.793, 27.022], [4.074, 2.057, 27.433], [7.754, 5.304, 27.094], [2.185, 8.221, 27.478], [5.489, -0.763, 27.041], [3.371, 5.357, 27.044], [6.446, 8.131, 27.395]]}}, {"contact_face": "(110)", "contact_strains_percent": [5.0, -3.0], "area_angstrom2": 54.0, "formula": "Al24Sb24Sn33", "electron_barrier_eV": 0.89, "hole_barrier_eV": 0.68, "interface_energy_J_per_m2": 0.39, "k_mesh": [4, 4, 1], "largest_force_eV_per_angstrom": 0.097, "relaxation_settled": true, "thickest_mixed_layer_angstrom": 0.0, "contact_atoms": 33, "contact_atoms_over_3.6_angstrom_from_the_semiconductors": 25, "structure_from_the_learned_potential": {"lattice_angstrom": [[0.0, 6.18, 0.0], [-8.74, 0.0, 0.0], [1.316, -0.08, 44.486]], "species": ["Sn", "Sn", "Sn", "Sn", "Sn", "Sn", "Sn", "Sn", "Al", "Al", "Sb", "Sb", "Sb", "Sb", "Al", "Al", "Al", "Al", "Sb", "Sb", "Al", "Al", "Sb", "Sb", "Al", "Al", "Sb", "Sb", "Al", "Al", "Sb", "Sb", "Al", "Al", "Sb", "Sb", "Al", "Al", "Sb", "Sb", "Al", "Al", "Sb", "Sb", "Sb", "Sb", "Al", "Al", "Al", "Al", "Sb", "Sb", "Sb", "Sb", "Al", "Al", "Sn", "Sn", "Sn", "Sn", "Sn", "Sn", "Sn", "Sn", "Sn", "Sn", "Sn", "Sn", "Sn", "Sn", "Sn", "Sn", "Sn", "Sn", "Sn", "Sn", "Sn", "Sn", "Sn", "Sn", "Sn"], "cartesian_positions_angstrom": [[-0.564, 5.157, -16.984], [-4.909, 5.696, -16.84], [-5.654, 2.325, -17.023], [-1.195, 1.951, -17.07], [-6.571, 3.082, -14.394], [-2.218, 2.8, -14.466], [-0.131, 4.675, -14.208], [-4.293, 4.704, -14.238], [-8.744, 6.197, -12.008], [-4.334, 6.164, -11.995], [-6.531, 1.492, -12.016], [-2.183, 1.525, -11.915], [-8.717, 4.638, -9.837], [-4.382, 4.632, -9.817], [-6.55, 3.08, -9.843], [-2.18, 3.136, -9.787], [0.008, 6.179, -7.641], [-4.374, 6.186, -7.637], [-6.554, 1.547, -7.655], [-2.178, 1.539, -7.649], [-2.185, 3.09, -5.463], [-6.555, 3.09, -5.463], [-4.37, 4.635, -5.463], [0.0, 4.635, -5.463], [0.0, 0.0, -3.278], [-4.37, 0.0, -3.278], [-2.185, 1.545, -3.278], [-6.555, 1.545, -3.278], [-6.555, 3.09, -1.092], [-2.185, 3.09, -1.092], [0.0, 4.635, -1.092], [-4.37, 4.635, -1.092], [-4.37, 0.0, 1.092], [0.0, 0.0, 1.092], [-6.555, 1.545, 1.092], [-2.185, 1.545, 1.092], [-2.185, 3.09, 3.278], [-6.555, 3.09, 3.278], [-4.37, 4.635, 3.278], [0.0, 4.635, 3.278], [0.0, 0.0, 5.463], [-4.37, 0.0, 5.463], [-2.185, 1.545, 5.463], [-6.555, 1.545, 5.463], [-4.377, 4.63, 7.65], [-0.002, 4.624, 7.641], [-6.558, 3.081, 7.651], [-2.194, 3.088, 7.642], [-0.012, 0.019, 9.787], [-4.38, 6.187, 9.815], [-6.56, 1.539, 9.856], [-2.199, 1.54, 9.837], [-0.013, 4.598, 11.92], [-4.374, 4.59, 11.966], [-6.568, 3.08, 12.043], [-2.188, 3.066, 12.026], [-4.41, -0.127, 14.418], [-6.631, 1.671, 14.356], [-2.217, 1.63, 14.315], [-0.02, 6.009, 14.4], [-7.883, 3.833, 16.183], [-5.185, 4.789, 16.922], [-1.792, 2.663, 16.992], [-1.577, 5.773, 17.389], [-6.022, 1.388, 17.365], [-8.416, 1.486, 19.066], [-8.188, 4.537, 19.376], [-4.024, 2.804, 19.034], [-3.672, 5.889, 19.532], [-6.058, 2.739, 21.446], [-6.132, 5.868, 21.224], [-1.674, 4.45, 21.384], [-1.648, 7.603, 21.462], [-8.303, 2.77, 23.478], [-8.447, 5.832, 23.292], [-4.095, 4.58, 23.262], [-3.933, 1.453, 23.446], [-5.694, 4.666, 25.83], [-6.302, 7.749, 25.39], [-1.498, 5.566, 25.7], [-1.995, 2.551, 25.49]]}, "structure_relaxed_in_r2scan": {"lattice_angstrom": [[0.0, 6.18, 0.0], [-8.74, 0.0, 0.0], [1.365, -0.01, 44.352]], "species": ["Sn", "Sn", "Sn", "Sn", "Sn", "Sn", "Sn", "Sn", "Al", "Al", "Sb", "Sb", "Sb", "Sb", "Al", "Al", "Al", "Al", "Sb", "Sb", "Al", "Al", "Sb", "Sb", "Al", "Al", "Sb", "Sb", "Al", "Al", "Sb", "Sb", "Al", "Al", "Sb", "Sb", "Al", "Al", "Sb", "Sb", "Al", "Al", "Sb", "Sb", "Sb", "Sb", "Al", "Al", "Al", "Al", "Sb", "Sb", "Sb", "Sb", "Al", "Al", "Sn", "Sn", "Sn", "Sn", "Sn", "Sn", "Sn", "Sn", "Sn", "Sn", "Sn", "Sn", "Sn", "Sn", "Sn", "Sn", "Sn", "Sn", "Sn", "Sn", "Sn", "Sn", "Sn", "Sn", "Sn"], "cartesian_positions_angstrom": [[-0.622, 5.131, -17.042], [-4.993, 5.686, -16.814], [-5.733, 2.269, -16.969], [-1.244, 1.949, -17.076], [-6.54, 3.118, -14.36], [-2.178, 2.812, -14.466], [-0.106, 4.716, -14.265], [-4.259, 4.724, -14.248], [-8.743, 6.188, -12.034], [-4.315, 6.179, -12.012], [-6.531, 1.491, -12.013], [-2.163, 1.538, -11.913], [-8.711, 4.644, -9.843], [-4.372, 4.638, -9.826], [-6.544, 3.083, -9.851], [-2.17, 3.141, -9.793], [0.015, 6.183, -7.65], [-4.37, 6.186, -7.645], [-6.549, 1.554, -7.652], [-2.176, 1.544, -7.645], [-2.185, 3.09, -5.463], [-6.555, 3.09, -5.463], [-4.37, 4.635, -5.463], [0.0, 4.635, -5.463], [0.0, 0.0, -3.278], [-4.37, 0.0, -3.278], [-2.185, 1.545, -3.278], [-6.555, 1.545, -3.278], [-6.555, 3.09, -1.092], [-2.185, 3.09, -1.092], [0.0, 4.635, -1.092], [-4.37, 4.635, -1.092], [-4.37, 0.0, 1.092], [0.0, 0.0, 1.092], [-6.555, 1.545, 1.092], [-2.185, 1.545, 1.092], [-2.185, 3.09, 3.278], [-6.555, 3.09, 3.278], [-4.37, 4.635, 3.278], [0.0, 4.635, 3.278], [0.0, 0.0, 5.463], [-4.37, 0.0, 5.463], [-2.185, 1.545, 5.463], [-6.555, 1.545, 5.463], [-4.38, 4.626, 7.643], [-0.007, 4.627, 7.643], [-6.565, 3.08, 7.66], [-2.194, 3.085, 7.655], [-0.014, -0.008, 9.824], [-4.387, 6.18, 9.818], [-6.574, 1.532, 9.858], [-2.198, 1.527, 9.841], [-0.024, 4.584, 11.978], [-4.384, 4.584, 11.962], [-6.573, 3.057, 12.071], [-2.204, 3.046, 12.05], [-4.386, -0.187, 14.451], [-6.58, 1.644, 14.401], [-2.236, 1.637, 14.363], [-0.027, 6.028, 14.46], [-7.843, 3.78, 16.225], [-5.155, 4.734, 16.967], [-1.772, 2.668, 17.034], [-1.559, 5.748, 17.329], [-6.015, 1.357, 17.401], [-8.418, 1.518, 19.117], [-8.13, 4.577, 19.347], [-4.002, 2.791, 19.066], [-3.643, 5.897, 19.544], [-6.09, 2.747, 21.429], [-6.136, 5.867, 21.221], [-1.627, 4.46, 21.348], [-1.663, 7.621, 21.428], [-8.396, 2.833, 23.436], [-8.437, 5.896, 23.248], [-4.041, 4.597, 23.217], [-3.964, 1.473, 23.323], [-5.65, 4.606, 25.731], [-6.334, 7.697, 25.326], [-1.549, 5.685, 25.577], [-2.073, 2.678, 25.485]]}}, {"contact_face": "(100)", "contact_strains_percent": [5.0, 2.9], "area_angstrom2": 81.0, "formula": "Al39Sb40Sn42", "electron_barrier_eV": 1.07, "hole_barrier_eV": 0.5, "interface_energy_J_per_m2": 0.45, "k_mesh": [4, 2, 1], "largest_force_eV_per_angstrom": 0.072, "relaxation_settled": true, "thickest_mixed_layer_angstrom": 0.0, "contact_atoms": 42, "contact_atoms_over_3.6_angstrom_from_the_semiconductors": 30, "structure_from_the_learned_potential": {"lattice_angstrom": [[0.0, 6.18, 0.0], [-13.11, 0.0, 0.0], [5.44, 2.342, 44.667]], "species": ["Sn", "Sn", "Sn", "Sn", "Sn", "Sn", "Sn", "Sn", "Sn", "Sn", "Sn", "Sn", "Sn", "Sb", "Sn", "Sn", "Sn", "Al", "Al", "Al", "Sb", "Sb", "Sb", "Sb", "Sb", "Sb", "Al", "Al", "Al", "Sb", "Al", "Sb", "Al", "Al", "Sb", "Al", "Al", "Al", "Sb", "Sb", "Sb", "Al", "Al", "Al", "Sb", "Sb", "Sb", "Al", "Al", "Al", "Sb", "Sb", "Sb", "Al", "Al", "Al", "Sb", "Sb", "Sb", "Al", "Al", "Al", "Sb", "Sb", "Sb", "Al", "Al", "Al", "Sb", "Sb", "Sb", "Sb", "Sb", "Al", "Al", "Sb", "Al", "Al", "Sb", "Al", "Sb", "Al", "Sb", "Al", "Al", "Sb", "Sb", "Sb", "Al", "Sb", "Sb", "Al", "Al", "Al", "Sb", "Sn", "Sn", "Sn", "Sn", "Sn", "Sn", "Sn", "Sn", "Sn", "Sn", "Sn", "Sn", "Sn", "Sn", "Sn", "Sn", "Sn", "Sn", "Sn", "Sn", "Sn", "Sn", "Sn", "Sn", "Sn", "Sn"], "cartesian_positions_angstrom": [[-5.198, 1.212, -18.549], [-2.133, 1.228, -18.592], [-12.008, 1.121, -18.462], [-5.407, 4.242, -18.402], [-11.989, 4.164, -18.231], [-2.165, 4.217, -18.378], [-8.602, 4.169, -18.331], [-8.781, 1.095, -18.211], [-6.588, 0.242, -16.106], [-10.87, 0.202, -15.872], [-2.173, 0.085, -15.892], [-6.52, 2.842, -14.658], [-2.179, 2.829, -14.592], [-10.931, 2.826, -14.406], [-8.716, 4.781, -14.436], [-13.11, 4.833, -14.366], [-4.369, 4.838, -14.442], [-8.695, 6.142, -12.06], [-4.37, 6.164, -12.06], [-0.03, 6.147, -11.991], [-6.542, 1.563, -12.039], [-2.187, 1.546, -11.99], [-10.915, 1.478, -11.893], [-8.718, 4.645, -9.842], [-4.372, 4.642, -9.854], [-0.005, 4.624, -9.807], [-6.546, 3.092, -9.842], [-2.198, 3.096, -9.818], [-10.91, 3.129, -9.785], [-6.548, 1.548, -7.657], [-8.728, 6.182, -7.644], [-10.917, 1.536, -7.644], [-4.374, 6.172, -7.652], [-0.004, 6.188, -7.635], [-2.191, 1.541, -7.646], [-10.925, 3.09, -5.463], [-6.555, 3.09, -5.463], [-2.185, 3.09, -5.463], [-13.11, 4.635, -5.463], [-8.74, 4.635, -5.463], [-4.37, 4.635, -5.463], [-8.74, 0.0, -3.278], [-4.37, 0.0, -3.278], [-13.11, 0.0, -3.278], [-10.925, 1.545, -3.278], [-6.555, 1.545, -3.278], [-2.185, 1.545, -3.278], [-6.555, 3.09, -1.092], [-2.185, 3.09, -1.092], [-10.925, 3.09, -1.092], [-8.74, 4.635, -1.092], [-4.37, 4.635, -1.092], [0.0, 4.635, -1.092], [-4.37, 0.0, 1.092], [-13.11, 0.0, 1.092], [-8.74, 0.0, 1.092], [-6.555, 1.545, 1.092], [-2.185, 1.545, 1.092], [-10.925, 1.545, 1.092], [-2.185, 3.09, 3.278], [-10.925, 3.09, 3.278], [-6.555, 3.09, 3.278], [-4.37, 4.635, 3.278], [0.0, 4.635, 3.278], [-8.74, 4.635, 3.278], [-13.11, 0.0, 5.463], [-8.74, 0.0, 5.463], [-4.37, 0.0, 5.463], [-2.185, 1.545, 5.463], [-10.925, 1.545, 5.463], [-6.555, 1.545, 5.463], [-0.004, 4.628, 7.642], [-8.729, 4.629, 7.643], [-10.922, 3.095, 7.638], [-2.196, 3.091, 7.639], [-4.376, 4.636, 7.658], [-6.552, 3.077, 7.663], [-0.004, 0.014, 9.803], [-10.915, 1.532, 9.81], [-8.727, 6.175, 9.82], [-2.2, 1.54, 9.821], [-4.383, 6.168, 9.853], [-6.549, 1.549, 9.878], [-10.932, 3.097, 11.966], [-2.185, 3.132, 11.961], [0.008, 4.636, 11.976], [-8.739, 4.608, 11.994], [-4.388, 4.637, 12.065], [-6.565, 3.077, 12.086], [-2.15, 1.518, 14.075], [-10.918, 1.518, 14.111], [-8.726, 6.154, 14.155], [-13.082, 6.131, 14.18], [-4.376, 0.035, 14.231], [-6.577, 1.558, 14.311], [-13.002, 4.86, 16.589], [-8.906, 4.888, 16.561], [-1.993, 2.846, 16.603], [-10.92, 2.763, 16.709], [-3.98, 5.147, 16.694], [-7.384, 2.163, 17.108], [-10.934, 0.218, 18.154], [-1.911, 0.368, 18.174], [-6.526, 5.383, 18.139], [-4.651, 2.634, 18.248], [0.097, 0.387, 20.582], [-6.652, 3.434, 20.669], [-3.279, 3.47, 20.801], [-3.317, 0.354, 20.909], [-0.152, 3.471, 20.82], [-9.651, 0.355, 20.842], [-9.775, 3.448, 20.609], [-6.451, 0.374, 20.906], [-1.572, 3.438, 23.68], [-4.83, 3.43, 23.533], [-8.207, 3.475, 23.382], [-11.403, 3.451, 23.243], [-11.44, 0.389, 23.46], [-1.608, 0.365, 23.522], [-4.92, 0.346, 23.791], [-8.118, 0.404, 23.71]]}, "structure_relaxed_in_r2scan": {"lattice_angstrom": [[0.0, 6.18, 0.0], [-13.11, 0.0, 0.0], [5.428, 2.656, 44.477]], "species": ["Sn", "Sn", "Sn", "Sn", "Sn", "Sn", "Sn", "Sn", "Sn", "Sn", "Sn", "Sn", "Sn", "Sb", "Sn", "Sn", "Sn", "Al", "Al", "Al", "Sb", "Sb", "Sb", "Sb", "Sb", "Sb", "Al", "Al", "Al", "Sb", "Al", "Sb", "Al", "Al", "Sb", "Al", "Al", "Al", "Sb", "Sb", "Sb", "Al", "Al", "Al", "Sb", "Sb", "Sb", "Al", "Al", "Al", "Sb", "Sb", "Sb", "Al", "Al", "Al", "Sb", "Sb", "Sb", "Al", "Al", "Al", "Sb", "Sb", "Sb", "Al", "Al", "Al", "Sb", "Sb", "Sb", "Sb", "Sb", "Al", "Al", "Sb", "Al", "Al", "Sb", "Al", "Sb", "Al", "Sb", "Al", "Al", "Sb", "Sb", "Sb", "Al", "Sb", "Sb", "Al", "Al", "Al", "Sb", "Sn", "Sn", "Sn", "Sn", "Sn", "Sn", "Sn", "Sn", "Sn", "Sn", "Sn", "Sn", "Sn", "Sn", "Sn", "Sn", "Sn", "Sn", "Sn", "Sn", "Sn", "Sn", "Sn", "Sn", "Sn", "Sn"], "cartesian_positions_angstrom": [[-5.108, 0.976, -18.543], [-2.145, 0.888, -18.576], [-12.139, 0.988, -18.375], [-5.369, 4.028, -18.476], [-12.041, 4.017, -17.999], [-2.196, 3.983, -18.24], [-8.649, 3.948, -18.291], [-8.762, 0.951, -18.112], [-6.563, 0.372, -16.001], [-10.866, 0.264, -15.8], [-2.209, 0.307, -15.722], [-6.513, 2.899, -14.558], [-2.205, 2.955, -14.545], [-10.937, 2.896, -14.424], [-8.676, 4.845, -14.482], [-13.132, 4.957, -14.435], [-4.41, 4.934, -14.47], [-8.692, 6.152, -12.075], [-4.358, 6.177, -12.052], [-0.031, 6.186, -12.01], [-6.534, 1.563, -11.991], [-2.191, 1.582, -11.968], [-10.908, 1.502, -11.915], [-8.724, 4.661, -9.844], [-4.369, 4.657, -9.843], [0.0, 4.647, -9.824], [-6.547, 3.119, -9.827], [-2.19, 3.122, -9.807], [-10.91, 3.144, -9.805], [-6.551, 1.556, -7.652], [-8.732, 6.192, -7.648], [-10.919, 1.552, -7.65], [-4.37, 6.186, -7.65], [0.003, 6.193, -7.644], [-2.185, 1.55, -7.643], [-10.925, 3.09, -5.463], [-6.555, 3.09, -5.463], [-2.185, 3.09, -5.463], [-13.11, 4.635, -5.463], [-8.74, 4.635, -5.463], [-4.37, 4.635, -5.463], [-8.74, 0.0, -3.278], [-4.37, 0.0, -3.278], [-13.11, 0.0, -3.278], [-10.925, 1.545, -3.278], [-6.555, 1.545, -3.278], [-2.185, 1.545, -3.278], [-6.555, 3.09, -1.092], [-2.185, 3.09, -1.092], [-10.925, 3.09, -1.092], [-8.74, 4.635, -1.092], [-4.37, 4.635, -1.092], [0.0, 4.635, -1.092], [-4.37, 0.0, 1.092], [-13.11, 0.0, 1.092], [-8.74, 0.0, 1.092], [-6.555, 1.545, 1.092], [-2.185, 1.545, 1.092], [-10.925, 1.545, 1.092], [-2.185, 3.09, 3.278], [-10.925, 3.09, 3.278], [-6.555, 3.09, 3.278], [-4.37, 4.635, 3.278], [0.0, 4.635, 3.278], [-8.74, 4.635, 3.278], [-13.11, 0.0, 5.463], [-8.74, 0.0, 5.463], [-4.37, 0.0, 5.463], [-2.185, 1.545, 5.463], [-10.925, 1.545, 5.463], [-6.555, 1.545, 5.463], [0.001, 4.63, 7.65], [-8.729, 4.623, 7.636], [-10.921, 3.086, 7.648], [-2.183, 3.082, 7.652], [-4.365, 4.632, 7.659], [-6.543, 3.076, 7.664], [0.009, -0.006, 9.836], [-10.912, 1.525, 9.823], [-8.722, 6.167, 9.814], [-2.179, 1.534, 9.841], [-4.358, 6.161, 9.86], [-6.535, 1.53, 9.864], [-10.923, 3.068, 12.004], [-2.157, 3.096, 12.014], [0.022, 4.62, 12.016], [-8.726, 4.578, 11.959], [-4.354, 4.619, 12.064], [-6.534, 3.072, 12.061], [-2.116, 1.491, 14.149], [-10.897, 1.49, 14.15], [-8.699, 6.155, 14.082], [-13.048, 6.086, 14.252], [-4.347, 0.007, 14.236], [-6.544, 1.548, 14.273], [-12.969, 4.771, 16.659], [-8.825, 4.82, 16.43], [-2.043, 2.823, 16.713], [-10.817, 2.693, 16.829], [-3.936, 5.129, 16.73], [-7.385, 2.145, 17.05], [-10.82, 0.005, 18.127], [-1.87, 0.327, 18.264], [-6.559, 5.457, 18.046], [-4.768, 2.67, 18.424], [0.157, 0.42, 20.552], [-6.976, 3.573, 20.49], [-3.402, 3.524, 20.937], [-3.431, 0.423, 20.87], [-0.346, 3.451, 20.756], [-9.624, 0.439, 20.795], [-9.956, 3.491, 20.112], [-6.508, 0.453, 20.899], [-1.571, 3.522, 23.667], [-4.897, 3.467, 23.619], [-8.232, 3.52, 23.238], [-11.334, 3.578, 22.871], [-11.348, 0.464, 23.331], [-1.56, 0.424, 23.319], [-4.94, 0.417, 23.737], [-8.065, 0.436, 23.718]]}}], "notes_on_the_results": {"notes": ["in cell 2 the thin contact has sheared, changed its structure or lost its order, as most atoms in its middle have left its crystal's sites, and the interface energy includes what that gained"]}, "run_times": ["structure search with the learned potential PET-MAD, 4 runs (81 to 176 atoms): 448 to 770 s each on 16 vCPUs (AMD EPYC).", "r²SCAN relaxation in our DFT code, 3 runs (81 to 121 atoms): 63 to 480 s each on 16 vCPUs (AMD EPYC, Intel Xeon).", "r²SCAN single point in our DFT code (120 atoms): 521 s on 16 vCPUs (Intel Xeon).", "r²SCAN relaxation in our DFT code (176 atoms): 320 s on 60 vCPUs (AMD EPYC).", "r²SCAN single point in our DFT code (176 atoms): 115 s on 60 vCPUs (AMD EPYC).", "r²SCAN single point in our DFT code, 2 runs (81 to 121 atoms): 139 to 143 s each on 16 vCPUs (Intel Xeon)."]}